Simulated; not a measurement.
{"formula": "Ca3Co2Ga3", "space_group": "C2/m", "property": "plasma frequency and Fermi velocity", "method": {"name": "r²SCAN", "program": "The DFT code and BoltzTraP2 26.3.1", "known_error": "In our tests on 28 metals, its plasma frequencies missed the measured ones by 13% in the median and were mostly too high, most of all in the magnets Fe and FeSn, at 1.7 and 2.6 times the measured."}, "notes": ["BoltzTraP2 interpolated the bands from 513 irreducible k-points. The sums over the Fermi surface are at 300 K, without spin–orbit coupling. The plasma frequency is Drude's, unscreened. All electrons are taken to have one mean free path λ, which isn't calculated. Correlations that make electrons heavier are left out.", "These are the figures of the magnetic order that is given, and can change much with that order.", "The remaining notes are on the crystal's structure and ground state.", "r²SCAN puts the magnetic metals Cr, Fe and Co too low in energy beside many of their compounds, so one that has been made can seem unstable, most of all where that element is among its competing phases.", "r²SCAN can give a metal moments that are too large, or that the real one lacks, and can choose the wrong order."], "structure": {"cell": {"a": 16.83, "b": 3.944, "c": 5.174, "beta": 97.92}, "sites": [["Ca", "2a", 0, 0, 0], ["Ca", "4i", 0.1552, 0, 0.5567], ["Co", "4i", 0.2227, 0, 0.0604], ["Ga", "2d", 0, 0.5, 0.5], ["Ga", "4i", 0.3588, 0, 0.9372]], "relaxed_in": "r²SCAN", "starting_structure": "a calculated one from the Alexandria database"}, "values": {"plasma_frequency_eV": 2.92, "rms_fermi_velocity_1e5_m_per_s": 4.0, "resistivity_times_mean_free_path_1e-16_ohm_m2": 25.9, "lowest_plasma_frequency_eV": 1.59, "highest_plasma_frequency_eV": 4.43, "resistivity_times_mean_free_path_along_best_axis_1e-16_ohm_m2": 12.3, "resistivity_times_mean_free_path_along_worst_axis_1e-16_ohm_m2": 58.7}, "ground_state": {"method": "r²SCAN", "program": "dft", "energy_above_hull_meV_per_atom": 131, "magnetic_order": "antiferromagnetic"}, "notes_on_the_results": {"notes": ["The plasma frequency is 4.43 eV along b, 1.86 at 11° from [101] and 1.59 at 20° from c, with a root mean square of 2.92. On their own k-mesh, these sums have 0.43 states per eV and atom at the Fermi level.", "The resistivity times λ is 12.3 × 10⁻¹⁶ Ω m² along b, 57.8 at 24° from [101] and 58.7 at 32° from [10−1], with a harmonic mean of 25.9."]}, "run_times": {"this_property": ["r²SCAN single point with band energies, 5 runs (16 atoms, 320 k-points, spin-polarised): from 55 s (bands at 69 k-points) to 2.0 min (bands at 320 k-points) on 16 vCPUs, summing to 7.6 min.", "BoltzTraP2, band interpolation and Boltzmann transport, 3 runs (16 atoms, 18 bands): from 4 s (69 irreducible k-points) to 5 s (513 irreducible k-points) on 4 vCPUs (AMD EPYC), summing to 13 s.", "Together these used 2.0 vCPU-hours."]}}